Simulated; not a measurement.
{"formula": "Sr3(BO3)2", "space_group": "R-3c", "property": "lattice thermal conductivity", "of": {"temperature_K": 600}, "method": {"name": "the phonons' Boltzmann equation with three-phonon, four-phonon and isotope scattering, and wave-like tunnelling between branches, on forces from r²SCAN", "program": "The DFT code, phono3py 4.13 and FourPhonon 1.3, with our own scripts for the force constants", "known_error": "In our tests near 300 K, some in PBEsol, crystals that were too anharmonic for this method or had imaginary modes came out at 0.3 to 4 times the measured value."}, "notes": ["Wavevectors q are in the reciprocal axes of the conventional cell.", "The remaining notes are on the crystal's structure and ground state.", "The gap in r²SCAN is typically 20 to 30% too narrow, by our tests."], "caution": "Some of these results are doubtful; see the notes after them.", "structure": {"cell": {"a": 9.055, "c": 12.534}, "sites": [["Sr", "18e", 0.3547, 0, 0.25], ["B", "12c", 0, 0, 0.1156], ["O", "36f", 0.01, 0.1581, 0.3857]], "relaxed_in": "r²SCAN", "starting_structure": "a measured one from the Crystallography Open Database"}, "values": {"conductivity_W_per_m_K": null}, "ground_state": {"method": "r²SCAN", "program": "dft", "energy_above_hull_meV_per_atom": 0, "magnetic_order": "none"}, "notes_on_the_results": {"notes": ["The conductivity isn't settled, since at 600 K the calculated widths of its phonons are on average 9.9% of their frequencies, and we trust this perturbation theory only up to 8%. Without four-phonon scattering, whose calculated rates are unsure once they are so high, the mean width would be 5.2%. The fitted force constants give no imaginary phonon.", "The solution itself came to 0.98 W/(m K), as a mean over directions. That and the figures below may be far off, and count as no values. In our tests, crystals that were too anharmonic mostly came out at 0.4 to 0.9 times their measured conductivities, but CuI at 4 times. The force constants were fitted to the forces in 64 randomly displaced supercells, with Born charges found by perturbation theory with r²SCAN.", "By direction, the solution came to 1.04 W/(m K) in the plane of a and b, and 0.85 along c.", "The heat capacity is 2.69 MJ/(m³ K). In displacements as large as classical thermal motion's, the cubic forces are 20% of the harmonic ones. The strongest bonds set that figure, which says little of a loosely held atom. Over all the modes, most of which carry little heat, the phonons' widths are on average 9.9% of their frequencies, and would be 5.2% without four-phonon scattering. Four-phonon collisions make 37% of the scattering of those that carry the heat.", "Half of the heat is carried by phonons below 131 cm⁻¹, and nine tenths below 720, in a spectrum that reaches 1325 and whose widest gap runs from 907 to 1191. Half is carried by free paths of over 0.67 nm, in modes that hold 6.2% of the heat capacity. Half is carried by phonons that are faster than 2.0 km/s, and half by those that live longer than 0.39 ps. These medians follow whichever modes still carry the heat, so more scattering can raise them.", "By frequency, in steps of 200 cm⁻¹ from zero, the shares of the heat are 69, 17, 1, 7, 0, 0 and 6%. By branch, counted from the lowest at each wavevector, the first 6 carry 8, 11, 3, 3, 13 and 2%, and the other 60 together 60%.", "These are the 8 modes with the largest shares of the heat on this mesh of 375 wavevectors, each with its number of equivalent wavevectors, its frequency, speed and lifetime, and their joint share: branch 5 at q = (1/5, 0, 0), ×6, 57 cm⁻¹, 5.9 km/s, 1.5 ps, 6.4%; branch 2 at q = (0, 1/5, 1/5), ×6, 32 cm⁻¹, 3.2 km/s, 1.8 ps, 1.8%; branch 5 at q = (1/5, 0, 1/5), ×6, 66 cm⁻¹, 4.7 km/s, 0.79 ps, 1.7%; branch 1 at q = (1/5, 0, 1/5), ×6, 26 cm⁻¹, 3.1 km/s, 1.2 ps, 1.1%; branch 2 at q = (1/5, 0, 0), ×6, 28 cm⁻¹, 3.3 km/s, 0.86 ps, 1.1%; branch 3 at q = (0, 0, 1/5), ×2, 23 cm⁻¹, 4.2 km/s, 2.1 ps, 0.9%; branch 2 at q = (1/5, 0, 1/5), ×6, 27 cm⁻¹, 2.9 km/s, 1.1 ps, 0.9%; branch 5 at q = (1/5, 0, 2/5), ×6, 75 cm⁻¹, 4.1 km/s, 0.63 ps, 0.8%. The modes nearest Γ also stand for the longer waves that the mesh misses, so their shares, and those of the lowest frequencies, depend on the mesh. The four-phonon rates are sampled at random, so the lifetime and share of a mode that is scattered mostly that way can be far off.", "It would be 34% higher without four-phonon scattering, 6% higher with one isotope of each element, and the same by relaxation times, which treat every collision as resisting the flow. Tunnelling between modes gives 61% of it, or 0.59 W/(m K), which is left out of the shares of the heat above. Our own correction for the longest sound waves, which phono3py's mesh samples poorly, gives 3% of the conductivity. In grains of 100 nm, whose walls scatter every phonon, it is 0.97 W/(m K), or 99% as much. Of the heat in those grains, tunnelling aside, half is carried below 134 cm⁻¹ and nine tenths below 720, and the lowest three branches carry 22%. With the bulk crystal's tunnelling, the conductivity within such a grain is 1.03 W/(m K) along a, 1.03 along b and 0.85 along c. Tunnelling isn't calculated again for the mean values without four-phonon scattering, with one isotope of each element and in grains, but is held at 0.59 W/(m K).", "By the fitted force constants, the lowest optical mode at Γ is 48 cm⁻¹, with 79% of its kinetic energy on Sr and 20% on O; and the lowest mode of the waves that double the cell, at q = (0, 1/2, 1), is 41 cm⁻¹, with 56% of its kinetic energy on Sr and 40% on O.", "At 600 K its phonons are strongly damped. Heat then also shifts their frequencies, which is left out, and can change the value by a third or more.", "A separate calculation of its harmonic spectrum, by frozen waves, found no imaginary mode at its own wavevectors."]}, "run_times": {"this_property": ["Drawing of randomly displaced supercells: 2 s on 4 vCPUs (AMD EPYC).", "r²SCAN single point, 62 runs: from 10 s (66 atoms, 2×2×2 k-mesh) to 33 s (110 atoms, 2×2×2 k-mesh) on 16 vCPUs, summing to 16 min.", "r²SCAN single point, 6 runs (66 atoms, 4 k-points): 16 to 21 s each on 4 vCPUs (AMD EPYC), summing to 1.8 min.", "r²SCAN DFPT permittivity and Born charges with their ground state (22 atoms, 32 k-points, further k-points of its own for the field's response): 10 s on 16 vCPUs (AMD EPYC).", "phono3py and FourPhonon, phonon Boltzmann transport with three-phonon scattering and randomly sampled four-phonon processes, after a fit of force constants to given forces (22 atoms, 375 three-phonon q-points): 6.2 min on 16 vCPUs (Intel Xeon).", "Together these used 6.1 vCPU-hours."]}}